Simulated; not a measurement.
{"formula": "Na3Th2NpN6", "space_group": "C2/m", "property": "band gap", "method": {"name": "HSE06, without phonons or spin–orbit coupling, but for the values that name the coupling", "program": "dft", "known_error": "In our three tests on gaps that end in an empty f level, HSE06 without spin–orbit coupling lay 0 to 1.1 eV above the measured optical gap."}, "notes": ["The change that spin–orbit coupling makes to the gap is from HSE06 made self-consistent with it.", "Coordinates of k are in the reciprocal axes of the conventional cell."], "values": {"band_gap_eV": 2.11, "gap_type": "indirect", "valence_top_at": "Γ", "conduction_bottom_at": "zone-boundary point k = (0, 1, 0.5)", "least_direct_gap_eV": 2.24, "least_direct_gap_at": "zone-boundary point k = (0, 0, 0.5)", "band_gap_with_spin_orbit_eV": 1.88, "least_direct_gap_with_spin_orbit_eV": 1.92}, "structure": {"cell": {"a": 6.226, "b": 10.84, "c": 6.015, "beta": 109.52}, "sites": [["Na", "2a", 0, 0, 0], ["Na", "4g", 0, 0.3515, 0], ["Th", "4h", 0, 0.1671, 0.5], ["Np", "2d", 0, 0.5, 0.5], ["N", "4i", 0.2581, 0, 0.6854], ["N", "8j", 0.2094, 0.3512, 0.6878]], "relaxed_in": "r²SCAN", "starting_structure": "a calculated one from the Alexandria database"}, "ground_state": {"method": "r²SCAN", "program": "dft", "energy_above_hull_meV_per_atom": 36, "band_gap_eV": 0.82, "band_gap_with_spin_orbit_eV": 0.69, "magnetic_order": "none"}, "notes_on_the_results": {"notes": ["The coupling changes the ground state's gap by at most a third, and on average narrows its direct gaps by under a third of the least one, so the bands are taken not to be inverted by it."]}, "run_times": {"this_property": ["HSE06 single point with band energies, 3 runs (12 atoms): from 67 s (36 k-points, bands at 3 k-points) to 3.7 min (100 k-points, bands at 4 k-points) on 16 vCPUs (Intel Xeon), summing to 6.6 min.", "HSE06+SOC single point with band energies (12 atoms, 60 k-points, bands at 1 k-point): 29 min on 16 vCPUs (Intel Xeon).", "Together these used 9.5 vCPU-hours."]}}